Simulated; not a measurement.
{"property": "hyperfine couplings of a paramagnetic defect, as ESR and ENDOR would see them", "host": "3C-SiC", "formula": "SiC", "defect": "B on a site of Si next to a vacancy of Si", "symbol": "B_Si–v_Si", "charge": -1, "spin_S": "1", "method": "Every coupling is calculated by DFT, and not measured, in the plane-wave PAW program VASP 6.6.1 (a patched build), with the tensors as in Szász, Hornos, Marsman and Gali (Phys. Rev. B 88, 075202). Each is under its method's name: the screened hybrid HSE06; DD-PBE0, an unscreened hybrid with a share of 1/ε∞ = 0.153 of exact exchange (with ε∞ from r²SCAN in our DFT code); the meta-GGA r²SCAN; or the GGA PBEsol. With less exact exchange a trapped carrier tends to spread further. The cell has 216 sites, on r²SCAN's lattice from our DFT code, with the Γ point alone, a cutoff of 400 eV and the PAW files B, C and Si_GW. The starting structure and the spin came from an earlier search over sites, shapes and spins, in r²SCAN and HSE06 in our DFT code. HSE06 relaxed it at that spin, aiming at forces under 0.05 eV/Å. Each method was then made self-consistent at that one structure and spin, from HSE06's orbitals. The contact term includes VASP's perturbative term for the core's polarisation at B and C, which VASP finds with a GGA's potential in every method. It leaves out the frozen core's polarisation at Si. The calculation is scalar-relativistic, with no spin–orbit coupling, and so has no g shift and no orbital term. It has no vibrations either. Nuclear spins, moments and abundances are from EasySpin's table, after Stone (IAEA INDC(NDS)-0658 and 0650).", "lab_check": "For nuclei other than transition-metal guests' own, the method passed its check against 73 measured couplings of 45 centres: HSE06's median error in a coupling's size was 7%, with 65 within 30%. DD-PBE0's was 7%, r²SCAN's 10% and PBEsol's 19%. HSE06's median error in 16 measured quadrupole couplings' sizes was 8%, and 58 of 71 centres had the point group of their source's model. Signs weren't checked, and many of the measured values were read from abstracts or from others' tables. Another 8 measured centres have no finished calculation.", "known_error": "In tests in HSE06 on a few centres, the largest coupling of the atom with the most spin changed by up to 7% in a cell twice as large (5 centres, in SiC, AlN, Si₃N₄ and HfO₂), by up to 3% with a higher cutoff and finer grids (9 centres), and by under 1% when relaxed further (10). In the first two of those tests, weaker couplings changed by up to 11% and 6%. All of those were at the Γ point. For five more centres in smaller cells of InGaZnO₄, In₂O₃ and ZnO, three of them at a mean-value point, the higher cutoff and finer grids changed none by over 4%. In narrower gaps the spin reaches further, and the errors are larger: for Se⁺ in Si, in PBEsol, 512 sites on a mesh changed the nearest Si's coupling by about 20%, and a weaker one by over a factor of two. Each PAW file was tested on a few small radicals or free ions, against all-electron X2C in PySCF in the same functional, with the coupling's operator by our own code. Each isotope below has VASP's error in a for the worst test with s-like spin, and for the worst with pure p or d spin, whose a comes from polarisation alone, where there was such a test. Those errors are percentages of the all-electron HSE06 value, and a positive one lies on the side away from zero. With p or d spin, much of r²SCAN's and PBEsol's difference from HSE06 in a is this error in the core's treatment, so b and the atoms' spins compare the functionals more fairly. The field gradients weren't tested in that way. Quadrupole couplings of B, Zn, Ga, Ge and In may be somewhat off. Searching 61 defects again, with three times the random moves, found a lower state at 7 of their 183 stable charges (4%).", "definitions": "Couplings are for H = S·A·I, with the state's whole spin S, and include the sign of the isotope's magnetic moment. The isotropic part a is the contact term. The axial part b is half of the dipolar principal value of largest size, so an axial tensor has a + 2b along its axis and a − b across it. At g = 2, 28.0 MHz splits a line by 1 mT. Vzz is the electric field gradient's principal value of largest size, and η is |Vxx − Vyy|/|Vzz|. In the methods other than HSE06, b and Vzz are from the principal values whose axes lie nearest to HSE06's. An atom's spin is the net spin, in electrons, of all the space that is nearer to it than to any other atom, so a vacancy's is shared among its neighbours. The parts by angular momentum are those within its PAW sphere, which misses much of a diffuse orbital and can take in some of a neighbour's. Places are in Å from the defect's middle. They and the axes are in the Cartesian frame of the primitive cell below. A small v is a vacancy.", "notes": ["Another state, with Sz = 0, was relaxed too, and in HSE06 lies 0.02 eV above this one, which is too close to tell which is the ground state. That one has opposed spins, and so is a mixture of spin states, whose own energies usually lie further apart.", "In HSE06 the opposed spins add to -0.60, with up to -0.50 on one atom. If that is a further unpaired electron, and not just polarisation, one determinant isn't a pure spin state, and these couplings lack the projection on to one, which can change them by a third or more.", "No mesh was run in this host to show the one k-point's error. In most centres in 4H-SiC a mesh moves some shell's coupling by over a tenth in PBEsol, so some here are probably as rough."], "structure_in_HSE06": {"in_words": "One B lies on a 4-fold site of Si, with 4 C at 1.66 to 1.79 Å. A 4-fold site of Si is empty, 3.09 Å from the B.", "atoms_as_element_x_y_z_spin": ["B 1.09 0.01 -1.09 0.01", "C 0.23 -1.11 -0.23 -0.50", "C 2.11 1.01 -0.08 0.00", "C 0.08 1.01 -2.11 0.00", "C 2.12 -1.04 -2.12 -0.04", "C -2.29 1.18 -0.11 0.69", "C 0.11 1.18 2.29 0.69", "C -2.30 -1.22 2.30 0.69"]}, "spin_on_all_atoms_by_element": {"HSE06": {"B": 0.01, "C": 1.91, "Si": 0.08}, "DD-PBE0": {"B": 0.01, "C": 1.9, "Si": 0.1}, "r²SCAN": {"B": 0.01, "C": 1.93, "Si": 0.06}, "PBEsol": {"B": 0.0, "C": 1.86, "Si": 0.14}}, "isotopes": {"¹¹B": {"I": "3/2", "γ/2π_MHz/T": 13.663, "Q_barn": 0.04059, "natural_abundance_percent": 80.1, "tests_on_radicals": {"with s-like spin": {"all_electron_a_in_HSE06_MHz": 375, "VASP's_error_percent": {"HSE06": 1, "r²SCAN": 2, "PBEsol": 4}}, "with pure p spin": {"all_electron_a_in_HSE06_MHz": -22.0, "VASP's_error_percent": {"HSE06": 99, "r²SCAN": -81, "PBEsol": 5}}, "VASP's_error_in_b_in_HSE06_percent": 2}}, "¹³C": {"I": "1/2", "γ/2π_MHz/T": 10.708, "natural_abundance_percent": 1.07, "tests_on_radicals": {"with s-like spin": {"all_electron_a_in_HSE06_MHz": 288, "VASP's_error_percent": {"HSE06": 1, "r²SCAN": 9, "PBEsol": 5}}, "with pure p spin": {"all_electron_a_in_HSE06_MHz": 83.2, "VASP's_error_percent": {"HSE06": 5, "r²SCAN": 40, "PBEsol": 19}}, "VASP's_error_in_b_in_HSE06_percent": 3}}, "²⁹Si": {"I": "1/2", "γ/2π_MHz/T": -8.465, "natural_abundance_percent": 4.6832, "tests_on_radicals": {"with s-like spin": {"all_electron_a_in_HSE06_MHz": -416, "VASP's_error_percent": {"HSE06": 1, "r²SCAN": -5, "PBEsol": 2}}, "with pure p spin": {"all_electron_a_in_HSE06_MHz": -145, "VASP's_error_percent": {"HSE06": 3, "r²SCAN": -15, "PBEsol": 8}}, "VASP's_error_in_b_in_HSE06_percent": -1}}}, "about_the_shells": "No symmetry was imposed on the runs. The approximate point group has those of the crystal's operations that keep the nearby atoms within 0.07 Å (0.2 Å in a flexible network, if its bonds match), and the main spins and their couplings within 15%, in HSE06 or on a mesh if one was run. Spins and tensors are averaged over it, since the supercell and its k-point often have less symmetry than the defect. Where they split like nuclei by more than that, the group found is too low. A shell is the nuclei of one element that lie about as far from the defect's middle and whose principal values match within about 5% of the largest, by symmetry or by chance. Its values are their mean, and its place, neighbours and axis are those of one of them. Only the defect's own atoms, those with the most spin and the most strongly coupled are given, and none that lies nearly as close to the defect's image in the next cell. The values are for one frozen structure, whose spin can be gathered on fewer atoms than ESR finds. A real centre that hops or tunnels between like distortions shows their average, and one on another of the host's sites may differ.", "approximate_point_group": "Cs", "shells": [{"nucleus": "¹¹B", "count": 1, "role": "the defect's own", "place_Å": "1.09 0.01 -1.09", "from_the_nearest_atom_with_the_most_spin_Å": 4.96, "neighbours": "4 C at 1.66 to 1.79 Å", "spin_on_each_atom": {"HSE06": 0.006, "DD-PBE0": 0.005, "r²SCAN": 0.011, "PBEsol": 0.001}, "spin_in_its_sphere_in_HSE06": {"s": 0.003, "p": 0.011}, "isotropic_a_MHz": {"DD-PBE0": 5.74, "r²SCAN": 8.26}, "core's_part_of_a_in_HSE06_MHz": -0.84, "axial_b_MHz": {"HSE06": -0.65, "DD-PBE0": -0.54, "r²SCAN": -0.62, "PBEsol": -0.25}, "principal_values_in_HSE06_MHz": [8.2, 7.54, 5.92], "axis_of_b_in_HSE06": "0.36 0.86 -0.36", "quadrupole_coupling_eQVzz/h_MHz": {"HSE06": -0.55, "DD-PBE0": -0.55, "r²SCAN": -0.6, "PBEsol": -0.58}, "η_in_HSE06": 0.95}, {"nucleus": "¹³C", "count": 1, "role": "the one with the most spin in HSE06", "place_Å": "-2.30 -1.22 2.30", "neighbours": "3 Si at 1.84 Å", "spin_on_each_atom": {"HSE06": 0.694, "DD-PBE0": 0.655, "r²SCAN": 0.681, "PBEsol": 0.556}, "spin_in_its_sphere_in_HSE06": {"s": 0.027, "p": 0.338}, "isotropic_a_MHz": {"DD-PBE0": 52.4, "r²SCAN": 79.3}, "core's_part_of_a_in_HSE06_MHz": -34.0, "axial_b_MHz": {"HSE06": 29.6, "DD-PBE0": 28.3, "r²SCAN": 29.9, "PBEsol": 23.7}, "principal_values_in_HSE06_MHz": [116, 27.4, 26.8], "axis_of_b_in_HSE06": "0.58 0.58 -0.58"}, {"nucleus": "¹³C", "count": 2, "place_Å": "0.11 1.18 2.29", "from_the_nearest_atom_with_the_most_spin_Å": 3.4, "neighbours": "3 Si at 1.84 to 1.85 Å", "spin_on_each_atom": {"HSE06": 0.693, "DD-PBE0": 0.655, "r²SCAN": 0.682, "PBEsol": 0.542}, "spin_in_its_sphere_in_HSE06": {"s": 0.027, "p": 0.338}, "isotropic_a_MHz": {"DD-PBE0": 52.2, "r²SCAN": 79.4}, "core's_part_of_a_in_HSE06_MHz": -34.0, "axial_b_MHz": {"HSE06": 29.6, "DD-PBE0": 28.3, "r²SCAN": 29.9, "PBEsol": 23.2}, "principal_values_in_HSE06_MHz": [116, 27.3, 26.7], "axis_of_b_in_HSE06": "0.58 0.59 0.56"}, {"nucleus": "¹³C", "count": 1, "place_Å": "0.23 -1.11 -0.23", "from_the_nearest_atom_with_the_most_spin_Å": 3.58, "neighbours": "1 B at 1.66 Å and 2 Si at 1.88 Å", "spin_on_each_atom": {"HSE06": -0.497, "DD-PBE0": -0.417, "r²SCAN": -0.484, "PBEsol": -0.174}, "spin_in_its_sphere_in_HSE06": {"s": -0.015, "p": -0.232}, "isotropic_a_MHz": {"DD-PBE0": -20.7, "r²SCAN": -48.0}, "core's_part_of_a_in_HSE06_MHz": 23.7, "axial_b_MHz": {"HSE06": -20.8, "DD-PBE0": -17.8, "r²SCAN": -21.1, "PBEsol": -7.69}, "principal_values_in_HSE06_MHz": [-67.0, -4.68, -4.66], "axis_of_b_in_HSE06": "-0.56 0.61 0.56"}, {"nucleus": "¹³C", "count": 1, "place_Å": "2.12 -1.04 -2.12", "from_the_nearest_atom_with_the_most_spin_Å": 6.25, "neighbours": "1 B at 1.79 Å and 3 Si at 1.88 Å", "spin_on_each_atom": {"HSE06": -0.035, "DD-PBE0": -0.031, "r²SCAN": -0.032, "PBEsol": -0.019}, "spin_in_its_sphere_in_HSE06": {"s": -0.005, "p": -0.018}, "isotropic_a_MHz": {"DD-PBE0": -14.4}, "core's_part_of_a_in_HSE06_MHz": 1.43, "axial_b_MHz": {"HSE06": -1.53, "DD-PBE0": -1.36, "r²SCAN": -1.4, "PBEsol": -0.8}, "principal_values_in_HSE06_MHz": [-20.3, -15.7, -15.6], "axis_of_b_in_HSE06": "0.66 -0.37 -0.66"}, {"nucleus": "²⁹Si", "count": 2, "place_Å": "-3.28 -0.02 -1.09", "from_the_nearest_atom_with_the_most_spin_Å": 3.73, "neighbours": "4 C at 1.84 to 1.90 Å", "spin_on_each_atom": {"HSE06": 0.01, "DD-PBE0": 0.011, "r²SCAN": 0.007, "PBEsol": 0.013}, "spin_in_its_sphere_in_HSE06": {"s": -0.003, "p": -0.008, "d": 0.011}, "isotropic_a_MHz": {"DD-PBE0": 13.3, "r²SCAN": 14.8}, "axial_b_MHz": {"HSE06": 0.4, "DD-PBE0": 0.35, "r²SCAN": 0.37, "PBEsol": 0.21}, "principal_values_in_HSE06_MHz": [15.9, 14.8, 14.5], "axis_of_b_in_HSE06": "0.82 -0.38 0.44"}, {"nucleus": "²⁹Si", "count": 1, "place_Å": "-3.28 0.00 3.28", "from_the_nearest_atom_with_the_most_spin_Å": 1.84, "neighbours": "4 C at 1.84 to 1.90 Å", "spin_on_each_atom": {"HSE06": 0.009, "DD-PBE0": 0.009, "r²SCAN": 0.005, "PBEsol": 0.01}, "spin_in_its_sphere_in_HSE06": {"s": -0.003, "p": -0.008, "d": 0.011}, "isotropic_a_MHz": {"DD-PBE0": 13.6, "r²SCAN": 15.0}, "axial_b_MHz": {"HSE06": 0.24, "DD-PBE0": 0.18, "r²SCAN": 0.18, "PBEsol": 0.02}, "principal_values_in_HSE06_MHz": [15.7], "axis_of_b_in_HSE06": "-0.65 -0.39 0.65"}, {"nucleus": "²⁹Si", "count": 4, "place_Å": "-1.10 2.16 3.27", "from_the_nearest_atom_with_the_most_spin_Å": 3.72, "neighbours": "4 C at 1.85 to 1.90 Å", "spin_on_each_atom": {"HSE06": 0.009, "DD-PBE0": 0.01, "r²SCAN": 0.006, "PBEsol": 0.011}, "spin_in_its_sphere_in_HSE06": {"s": -0.003, "p": -0.007, "d": 0.011}, "isotropic_a_MHz": {"DD-PBE0": 13.3, "r²SCAN": 14.7}, "axial_b_MHz": {"HSE06": 0.34, "DD-PBE0": 0.28, "r²SCAN": 0.3, "PBEsol": 0.13}, "principal_values_in_HSE06_MHz": [15.6, 14.8, 14.4], "axis_of_b_in_HSE06": "0.36 0.66 0.66"}], "zero_field_splitting": {"about": "It's for H = D(Sz² − S(S+1)/3) + E(Sx² − Sy²), and has only the electrons' magnetic dipole interaction, in one spin-polarised determinant. That leaves out spin–orbit coupling, which matters beside heavier atoms, or where two spins share one atom or a diatomic. It isn't corrected for spin contamination, which can change it by tens of per cent. A D or an E under about 150 MHz can be wholly the supercell's, and where E is near D/3, D's sign means little. Unless symmetry makes it zero, a small E beside a large D is rough, and is given only as a bound. It missed its check against 8 measured centres in diamond, SiC and h-BN: HSE06's median error in D's size was 42%, with 6 too large, and PBEsol's was 23%.", "D_MHz": {"HSE06": 4972, "DD-PBE0": 4308, "r²SCAN": 4744, "PBEsol": 2743}, "size_of_E_MHz": {"DD-PBE0": 41, "r²SCAN": 41, "PBEsol": 60}, "axis_in_HSE06": "0.58 -0.57 -0.58"}, "agreement_between_methods": {"about": "Each is against HSE06. The overlap is 1 − Σ|s − s′|/Σ(|s| + |s′|) over all atoms, and is 1 where their spins are the same. The counts and the mean are over the shells above that have a principal value of 5 MHz or more in HSE06, and the mean is of the changes' sizes, in the principal value whose axis lies nearest to that of HSE06's largest.", "DD-PBE0": {"overlap_of_the_atoms'_spins": 0.96, "shells_with_the_same_sign_of_a": "8 of 8", "same_strongest_shell": true, "mean_change_in_the_largest_principal_value_percent": 12}, "r²SCAN": {"overlap_of_the_atoms'_spins": 0.98, "shells_with_the_same_sign_of_a": "8 of 8", "same_strongest_shell": false, "mean_change_in_the_largest_principal_value_percent": 12}, "PBEsol": {"overlap_of_the_atoms'_spins": 0.84, "shells_with_the_same_sign_of_a": "8 of 8", "same_strongest_shell": true, "mean_change_in_the_largest_principal_value_percent": 42}}, "host_crystal": {"space_group": "F-43m", "primitive_cell_Å": ["2.1783 -2.1783 0.0000", "-2.1783 0.0000 -2.1783", "2.1783 2.1783 0.0000"], "supercell_matrix": [[-3, 0, 3], [-3, 0, -3], [-3, -6, -3]], "nearest_image_Å": 13.1}, "run_times": ["a rough start in PBEsol or PBEsol+U, an HSE06 relaxation, and the couplings in HSE06 and then in the three other methods, in VASP (215 atoms): 5,400 s on 16 vCPUs (AMD EPYC).", "a rough start in PBEsol or PBEsol+U and an HSE06 relaxation of the other state, in VASP (215 atoms): 1,893 s on 16 vCPUs (Intel Xeon)."]}